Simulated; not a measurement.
{"formula": "PrBi2O4Cl", "space_group": "P4/mmm", "property": "orbital make-up of the electronic states", "method": {"name": "r²SCAN, with Löwdin's projections of the states", "program": "our DFT code", "known_error": "In our tests on 61 crystals, our DFT code and VASP agreed within 0.05 eV on a centre and 1 point on a share nine times in ten, but another choice of orbitals often changes a share by 10 to 60% of itself, and typically moves a centre by 0.1 eV, or by 0.3 for an early metal's d and 0.7 for a metal's p."}, "notes": ["Our DFT code projects the states on free atoms' orbitals, made orthogonal by Löwdin's method, and our own script averages over energy, so counts and shares are approximate.", "A shell's centre is the mean energy of the middle 80% of its filled states, over all its element's atoms, and its marks are the means around their 10% and 90% points. Its count includes its share of the bonds, so a formally empty shell has one too.", "What a shell has below the lowest energy that is counted, as in the 2s bands of N, O and F, is left out, so its count can be short.", "Energies are from the valence-band top, and states are counted down to −12 eV, or −17 for Bi 6s. A shell may have gaps between its marks, so its centre is a mean and needn't be a level. Weight in a distant band can pull a mark far out, and the centre too.", "The shares of the highest filled and the lowest empty state are means over any states that are degenerate with them. Those within 0.3 eV can differ, since a flatter band nearby can outweigh that state.", "The rest of the states lies in shells that aren't named, such as most elements' outer s, or in no orbital, as between the atoms. Most metals' empty p shells aren't projected on, so their neighbours' counts and shares take in part of that weight.", "The d shell of Pr is wide enough to take in part of the neighbours' states, so its weight in the filled states can be too high.", "These states are calculated without spin–orbit coupling, which would split Bi 6p.", "The remaining notes are on the crystal's structure and ground state.", "Pr is calculated as trivalent, with its 4f electrons held in the core, so their moment and levels are left out. Its PAW file is pslibrary's, regenerated with an added f projector that was set by agreement with VASP.", "Pr's filled 4f level can really lie above the anions' bands, and narrow the gap greatly.", "The gap in r²SCAN is typically 20 to 30% too narrow, by our tests.", "With spin–orbit coupling a gap in r²SCAN is usually too narrow, so it needn't be nearer the real one than the gap without.", "The ground state's values with spin–orbit coupling are our DFT code's without it, plus the changes that VASP finds in r²SCAN, since our DFT code can't add it with our PAW files that hold 4f electrons in the core."], "caution": "The crystal's structure or ground state is in some doubt; see the notes after the results.", "values": {"filled_shells": {"Pr 5d": {"electrons_per_atom": 1.1, "centre_eV": -2.56, "lower_mark_eV": -4.2, "upper_mark_eV": -0.9}, "Bi 6s": {"electrons_per_atom": 1.7, "centre_eV": -8.16, "lower_mark_eV": -9.9, "upper_mark_eV": -1.2}, "Bi 6p": {"electrons_per_atom": 1.4, "centre_eV": -3.16, "lower_mark_eV": -4.2, "upper_mark_eV": -1.0}, "O 2p": {"electrons_per_atom": 4.9, "centre_eV": -1.94, "lower_mark_eV": -4.4, "upper_mark_eV": -0.5}, "Cl 3p": {"electrons_per_atom": 5.6, "centre_eV": -1.67, "lower_mark_eV": -3.3, "upper_mark_eV": -1.0}}, "shares_within_0.3_eV_of_the_valence_band_top_percent": {"O 2p": 67, "Cl 3p": 13, "Bi 6s": 11, "Bi 6p": 6, "Pr 5d": 1, "the rest": 2}, "shares_within_0.3_eV_of_the_conduction_band_bottom_percent": {"Bi 6p": 75, "O 2p": 4, "Bi 6s": 3, "Pr 5d": 3, "Cl 3p": 2, "the rest": 14}, "shares_of_the_highest_filled_state_percent": {"O 2p": 47, "Cl 3p": 28, "Bi 6s": 13, "Bi 6p": 10, "Pr 5d": 1, "the rest": 1}, "shares_of_the_lowest_empty_state_percent": {"Bi 6p": 78, "Bi 6s": 3, "Pr 5d": 3, "O 2p": 1, "the rest": 15}}, "structure": {"cell": {"a": 3.94, "c": 9.119}, "sites": [["Pr", "1a", 0, 0, 0], ["Bi", "2h", 0.5, 0.5, 0.282], ["O", "4i", 0, 0.5, 0.1642], ["Cl", "1b", 0, 0, 0.5]], "relaxed_in": "r²SCAN", "starting_structure": "a measured one from the Crystallography Open Database"}, "ground_state": {"method": "r²SCAN", "program": "our DFT code", "energy_above_hull_meV_per_atom": 0, "magnetic_order_without_4f_moments": "none"}, "notes_on_the_results": {"notes": ["The remaining notes are on the crystal's structure and ground state.", "The ground state's band edges weren't searched for again with spin–orbit coupling, so its gap with that may be too wide."]}, "run_times": {"this_property": ["Our DFT code, r²SCAN single point with density of states (8 atoms, 147 k-points, 1,176-point k-mesh for the density of states): 8 s on 16 vCPUs (AMD EPYC)."]}}